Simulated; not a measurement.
{"formula": "PtAgAu14", "space_group": "Amm2", "property": "electric field gradients and quadrupole couplings", "method": {"name": "r²SCAN", "program": "dft", "known_error": "In our tests on 74 crystals, 83 quadrupole couplings of various elements lay typically 10% from the measured ones, and within 25% four times in five, though small ones can be far off."}, "notes": ["Spin–orbit coupling is left out, which can move the gradients at and beside Pt and Au. In our tests it moved some heavy elements' by next to nothing, and Bi's in Bi₂Se₃ by over half."], "caution": "Some of these results are doubtful; see the notes after them.", "values": {"sites": null}, "structure": {"cell": {"a": 9.575, "b": 5.831, "c": 9.955}, "sites": [["Pt", "2a", 0, 0, 0], ["Ag", "2a", 0, 0, 0.5006], ["Au", "2b", 0.5, 0, 0.3382], ["Au", "2b", 0.5, 0, 0.8386], ["Au", "4c", 0.2464, 0, 0.1688], ["Au", "4c", 0.2503, 0, 0.6689], ["Au", "4d", 0, 0.2486, 0.7499], ["Au", "4e", 0.5, 0.2495, 0.0883], ["Au", "8f", 0.247, 0.2492, 0.9199]], "relaxed_in": "r²SCAN", "starting_structure": "a calculated one from the Alexandria database"}, "ground_state": {"method": "r²SCAN", "program": "dft", "energy_above_hull_meV_per_atom": 11, "magnetic_order": "none"}, "notes_on_the_results": {"notes": ["The gradients are for atoms at rest. Vzz is the tensor's principal value of largest size, in 10²¹ V/m², and η its asymmetry. C_Q is the size of eQVzz/h, for ¹⁹⁷Au, which has spin 3/2 and Q = +547 mb (Stone, IAEA, INDC(NDS)-0833, 2021). A site's number counts its element's sites in the structure's order. None is given as a value, since a gradient at Au didn't settle.", "At Au1, Vzz = +0.80 along a and η = 0.14, so ¹⁹⁷Au has C_Q = 10.6 MHz and its NQR line at 5.32 MHz. A coarser mesh of k-points changes it by 23%.", "At Au2, Vzz = +2.73 along a and η = 0.07, so ¹⁹⁷Au has C_Q = 36.1 MHz and its NQR line at 18.0 MHz. A coarser mesh of k-points changes it by 18%.", "At Au3, Vzz = −3.57 along its bonds to Au and Pt and η = 0.20, so ¹⁹⁷Au has C_Q = 47.2 MHz and its NQR line at 23.8 MHz. A coarser mesh of k-points changes it by 8%.", "At Au4, Vzz = +2.87 along its bonds to Ag and Au and η = 0.19, so ¹⁹⁷Au has C_Q = 37.9 MHz and its NQR line at 19.1 MHz. A coarser mesh of k-points changes it by 14%.", "At Au5, Vzz = −9.24 towards a neighbouring Pt and η = 0.68, so ¹⁹⁷Au has C_Q = 122 MHz and its NQR line at 65.6 MHz. A coarser mesh of k-points changes it by 7%.", "The gradient at Au6 didn't settle, since its Vzz of about +1.39 changes by 0.43 on a coarser mesh of k-points.", "At Au7, Vzz = −4.37 at 55° to its shortest bond (to Au) and η = 0.96, so ¹⁹⁷Au has C_Q = 57.8 MHz and its NQR line at 33.1 MHz. A coarser mesh of k-points changes it by 11%.", "By Löwdin's projections, Au3's d orbitals hold 9.77 electrons, and dxy + dx²−y² − (dxz + dyz)/2 − dz² is +0.01, with z along the axis of Vzz; Au5's d orbitals hold 9.77 electrons, and dxy + dx²−y² − (dxz + dyz)/2 − dz² is +0.02, with z along the axis of Vzz; Au7's d orbitals hold 9.77 electrons, and dxy + dx²−y² − (dxz + dyz)/2 − dz² is 0.00, with z along the axis of Vzz. These counts move charge from anions to cations, so they compare only between sites with like neighbours, and to about 0.03 electron. A positive imbalance makes Vzz more positive, but uneven p orbitals, which aren't counted, often outweigh it.", "Vzz at other sites: Pt +3.35, Ag −2.77. Vzz at Pt is unsure, since it changes much with the k-points.", "At another element's site that isn't called unsure, a coarser mesh of k-points may change the gradient by up to a quarter, or by 0.04 × 10²¹ V/m² where it is small."]}, "run_times": {"this_property": ["r²SCAN single point with electric field gradients, 2 runs (16 atoms, 800 eV cutoff): 1.9 min (336 k-points) and 3.1 min (847 k-points) on 16 vCPUs (Intel Xeon).", "r²SCAN single point (16 atoms, 864 k-points): 2.5 min on 16 vCPUs (Intel Xeon).", "Together these used 2.0 vCPU-hours."]}}